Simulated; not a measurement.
{"formula": "Ba2Au4SnSb3", "space_group": "P-4m2", "property": "Mössbauer parameters", "of": {"nucleus": "121Sb"}, "method": {"name": "r²SCAN+rVV10", "program": "dft", "known_error": "In our tests its isomer shifts missed 16 measured ones by 0.5 mm/s on average, and its quadrupole couplings missed 83 measured ones of various elements, three of them Sb's, by 10% in the median."}, "notes": ["The parameters are for atoms at rest. Velocities are for the γ ray of 37.13 keV. The coupling is eQVzz, for the ground level's tabulated quadrupole moment Q of −543 mb (Stone, IAEA, INDC(NDS)-0833, 2021). A site's number counts its element's sites in the structure's order.", "The isomer shift is against InSb, from the density at the nucleus by a straight line that is fitted to the measured shifts of 16 sites. In our tests that line put InSb itself at +0.47 mm/s, and not at zero. How well it ranks similar crystals hasn't been tested.", "Spin–orbit coupling is left out, which can move the gradients at and beside Au, Sn and Sb. In our tests it moved some heavy elements' by next to nothing, and Bi's in Bi₂Se₃ by over half."], "caution": "Some of these results are doubtful; see the notes after them.", "structure": {"cell": {"a": 4.869, "c": 11.051}, "sites": [["Ba", "2g", 0, 0.5, 0.2389], ["Au", "1a", 0, 0, 0], ["Au", "1b", 0.5, 0.5, 0], ["Au", "2g", 0, 0.5, 0.6282], ["Sn", "1c", 0.5, 0.5, 0.5], ["Sb", "1d", 0, 0, 0.5], ["Sb", "2g", 0, 0.5, 0.8733]], "relaxed_in": "r²SCAN+rVV10", "starting_structure": "a calculated one from the Alexandria database"}, "values": {"sites": {"Sb1": {"isomer_shift_mm_per_s": -1.47, "quadrupole_coupling_mm_per_s": 8.91, "Vzz_1e21_V_per_m2": -20.3, "asymmetry": 0, "Vzz_axis": "along c"}, "Sb2": {"isomer_shift_mm_per_s": 0.48, "quadrupole_coupling_mm_per_s": -1.53, "Vzz_1e21_V_per_m2": 3.5, "asymmetry": 0.56, "Vzz_axis": "along c (towards a neighbouring Au)"}}, "mean_isomer_shift_mm_per_s": -0.17}, "ground_state": {"method": "r²SCAN+rVV10", "program": "dft", "energy_above_hull_meV_per_atom": 7, "magnetic_order": "none"}, "notes_on_the_results": {"notes": ["At Sb2, a coarser mesh of k-points changes the quadrupole coupling by 0.09 mm/s.", "By Löwdin's projections, Sb1's valence shell holds 1.72 s and 3.48 p electrons, of which the p orbital along the axis of Vzz holds 1.31 electrons, and the two across it 1.09 each on average; Sb2's valence shell holds 1.64 s and 3.72 p electrons, of which the p orbital along the axis of Vzz holds 1.22 electrons, and the two across it 1.25 each on average. These counts move charge from anions to cations, so they compare only between sites with like neighbours, and to about 0.03 electron. In our tests such counts followed large changes of a gradient, but not always those of about 10%. In a few test crystals an s electron was worth about −19 mm/s of shift, and a p electron +1."]}, "run_times": {"this_property": ["r²SCAN+rVV10 single point with electric field gradients, 2 runs (10 atoms): 20 s (726 k-points) and 33 s (1,440 k-points) on 16 vCPUs (AMD EPYC).", "r²SCAN+rVV10 single point (10 atoms, 384 k-points): 49 s on 4 vCPUs (AMD EPYC).", "Together these used 17 vCPU-minutes."]}}